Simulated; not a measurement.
{"subject": "Diffusion of one Sb adatom on TiN(111), with a full layer of NH in the places of the next N", "series": ["Adatoms on TiN(111), with a full layer of NH in the places of the next N, in which the adatom changes"], "substrate": "The cell has Ti₄₈H₁₂N₄₈O₁₂ and one adatom, in 10.35 × 10.35 Å at 120°, and is 25.9 Å high. The slab was cut from the bulk crystal, with 7 atomic layers, of which 4 are Ti. The lowest 3 are held at the bulk's places. A held layer of O covers its back. Its lattice constants are r²SCAN+rVV10's. The full, ordered layer is an idealised ending. The clean slab was relaxed in each semilocal method, also from one random shake, which found nothing lower by over 0.02 eV.", "method": {"r²SCAN+rVV10": "Plane-wave PAW in the DFT code, with a cutoff of 570 eV (the middle of a smooth one), 3 × 3 k-points centred on Γ, Gaussian smearing of 0.15 eV extrapolated to zero, and a dipole correction. Spin is collinear, with a free moment. Each site and saddle is converged to 0.03 eV/Å on DFT's own forces, and each saddle's DFT curvature along its path is negative or nearly zero, unless a doubt says otherwise. Forces had an SCF tolerance of 1e-6 eV an atom, which is looser than the default. Each energy had the default, and the program's search for lower electronic states.", "rev-vdW-DF2": "Converged in the same way in the same cell, with a cutoff of 510 eV. Its points began at r²SCAN+rVV10's, and it had no search of its own for other sites or paths.", "RPBE": "Converged in the same way in the same cell, with a cutoff of 510 eV. Its points began at r²SCAN+rVV10's, and it had no search of its own for other sites or paths.", "search": "The learned potential PET-MAD-S v1.6.0, corrected to this case's 86 r²SCAN+rVV10 points, proposed the structures. From 6 unlike places it found 15 sites and traced 28 paths between sites. Exchange with the surface's atoms isn't covered. Every energy here is DFT's, but which sites a saddle joins, and the stability of each point in other directions, rest on that corrected potential. Two uncorrected potentials also relaxed starts on and between the surface's caps. DFT tried 3 proposals of theirs, which gave a site under the lowest until then.", "left_out": "The energies have no zero-point or thermal part, and no spin–orbit coupling. The cell is neutral, and the surface has no defects but those named."}, "known_errors": ["Against 87 measured barriers on flat faces, mostly of metals, r²SCAN+rVV10's median error is 26% (0.08 eV), more often too high than too low, which misses our mark of 20%. Between cases that share an adatom or a substrate and differ by over 0.1 eV, it has the right order in 169 of 186 pairs, with a mean error of 47% of the mean difference. The measurements have errors too, and those of different laboratories sometimes differ severalfold. Only 9 of them aren't on metals (Ge(001), Si(001), TiO2(110), graphene), and there the median error is 31% (0.09 eV), or 26% in PBEsol.", "Against 26 measured adsorption energies of metal atoms, nearly all on metals, r²SCAN+rVV10's median error is 26% (0.53 eV; always guessing the measured median gives 15%), and it binds too strongly in 21. That misses our mark of 10%.", "A harder search from other starts, begun on another potential, was made for 19 random cases of this sort (4 slower ones, on the less symmetric faces above all, had not ended, and may do worse). It changed 1 of 18 barriers by over 0.03 eV (+0.12 eV), and 3 more had a value in only one of the searches. Rearranged structures are only met by chance, and it met one over 0.1 eV below the usual search's lowest in 4 of those cases. In one its lowest site was 0.1 eV (3%) lower.", "Thicker or wider slabs of this sort weren't tried with an adatom."], "meanings": "An adsorption energy is from the clean slab and the free atom, and is negative where the atom binds. A barrier for hopping is the highest saddle on the lowest route that was found from the adatom's lowest site to a copy of it, less that site's energy. A structure counts as rearranged, and not as a site, if an atom of the slab has left its place, or if the adatom lies over 2 Å below where it would touch the slab from above (by covalent radii). Hydrogen isn't counted in that height, and at a site the hydrogens may have turned, and one may have left its atom, by up to 4.2 Å.", "doubts": ["Some of these results are doubtful; see the notes after them."], "energies_eV": {"barrier for hopping, in the easiest direction": {"r²SCAN+rVV10": 0.837, "rev-vdW-DF2": 0.843, "RPBE": 0.793}, "adsorption energy": {"r²SCAN+rVV10": -1.38, "rev-vdW-DF2": -1.546, "RPBE": -0.764}}, "agreement_between_methods": ["The barrier for hopping spans 0.050 eV among these 3 methods, or 6% of their mean size.", "The adsorption energy spans 0.782 eV among these 3 methods, or 64% of their mean size.", "They agree on the sign of each energy that more than one of them gives."], "rates_per_second": {"about": "At 25, 100, 250 and 400 °C, for crossing one copy of that saddle from the site that its barrier counts from, by transition-state theory with no tunnelling or recrossing. The prefactors haven't been checked against measurements, and an error of 0.1 eV in a barrier changes a rate 49-fold at 25 °C and 5.6-fold at 400 °C.", "hopping, in the easiest direction": {"prefactor": "6.2e12, 7.8e12, 1.1e13, 1.4e13 (assumed to be kT/h, so these rates may be tenfold off or more)", "r²SCAN+rVV10": "4.4e-2, 3.9e1, 9.4e4, 7.6e6", "rev-vdW-DF2": "3.5e-2, 3.2e1, 8.2e4, 6.8e6", "RPBE": "2.4e-1, 1.5e2, 2.5e5, 1.6e7", "fastest_over_slowest": "7, 4.7, 3, 2.4"}}, "routes_in_r²SCAN+rVV10": {"barrier for hopping, in the easiest direction": "Routes of this height span the whole plane. On the corrected potential one of them has 5 moves, of 0.1, 0.2, 1.2, 0.5 and 1.2 Å, and advances by (2.6, 1.5) Å. A move of under 0.3 Å is the surface's own rearrangement, such as a dimer's flip."}, "sites_and_saddles_in_r²SCAN+rVV10": {"lowest site": {"nearest_neighbours_A": "1 H at 1.74, 1 N at 2.05, 1 H at 3.01, 1 H at 3.02, 1 H at 3.09, 1 H at 3.11, 2 H at 3.27, 1 Ti at 3.49", "height_over_the_clean_slab's_outermost_atom_A": 1.05, "most_displaced_atom_of_the_slab": "H, by 2.04 Å, with its neighbours 1 Sb at 1.74 Å", "adatom's_Bader_charge_e": 0.64, "adatom's_Hirshfeld_moment_muB": 0.38, "cell's_moment_muB": 0.47, "change_in_the_work_function_eV": 0.97, "atoms_around_the_adatom_A": "Sb 0.00 0.00 0.00; H -0.93 -1.44 0.29; N -0.09 -0.12 -2.04; H -0.14 2.82 -1.05; H 2.50 1.31 -1.05; H 2.44 -1.58 -1.05; H -2.60 1.34 -1.05; H -0.10 -3.09 -1.05; H -2.64 -1.62 -1.06; Ti 0.76 1.34 -3.13; N 2.49 1.35 -2.07; N -0.10 2.84 -2.07; Ti 0.76 -1.63 -3.12; Ti -1.81 -0.15 -3.12; N 2.50 -1.63 -2.07; N -2.68 1.36 -2.07; N -0.09 -3.14 -2.07; N -2.68 -1.64 -2.07"}, "saddle of the hop": {"energy_over_the_lowest_site_eV": 0.837, "nearest_neighbours_A": "2 H at 1.76, 2 N at 2.32, 1 H at 2.80, 1 H at 2.83, 1 Ti at 3.00", "height_over_the_clean_slab's_outermost_atom_A": 0.81, "most_displaced_atom_of_the_slab": "H, by 1.83 Å, with its neighbours 1 Sb at 1.76 Å", "adatom's_Bader_charge_e": 1.26, "adatom's_Hirshfeld_moment_muB": 0.0, "change_in_the_work_function_eV": 0.85, "adatom's_rough_share_of_the_motion_along_the_path": 0.33, "atoms_around_the_adatom_A": "Sb 0.00 0.00 0.00; H 1.21 1.19 0.47; H 1.21 -1.19 0.47; N -0.07 1.43 -1.83; N -0.07 -1.43 -1.83; H 2.67 0.00 -0.84; H -2.71 0.00 -0.81; Ti 0.80 0.00 -2.89; N 2.55 0.00 -1.85; N -2.67 0.00 -1.83; Ti -1.76 1.49 -2.86; Ti -1.76 -1.49 -2.86; H 2.52 2.91 -0.81; H 2.52 -2.91 -0.81; H -2.64 -2.96 -0.81; H -2.64 2.96 -0.81; Ti 0.76 -2.93 -2.81; Ti 0.76 2.93 -2.81"}, "other site 1": {"energy_over_the_lowest_site_eV": 0.013, "nearest_neighbours_A": "1 H at 1.74, 1 N at 2.05", "height_over_the_clean_slab's_outermost_atom_A": 1.05, "most_displaced_atom_of_the_slab": "H, by 2.09 Å, with its neighbours 1 Sb at 1.74 Å", "adatom's_Bader_charge_e": 0.65, "adatom's_Hirshfeld_moment_muB": 0.39, "cell's_moment_muB": 0.48, "change_in_the_work_function_eV": 0.96, "atoms_around_the_adatom_A": "Sb 0.00 0.00 0.00; H 0.72 -1.55 0.31; N 0.05 -0.14 -2.04; H 2.56 1.33 -1.05; H 0.06 2.89 -1.05; H -2.57 1.35 -1.05; H -2.50 -1.57 -1.05; H 2.56 -1.57 -1.05; H 0.03 -3.04 -1.06; Ti 0.89 1.37 -3.12; N 0.03 2.87 -2.06; Ti -1.68 -0.12 -3.12; N -2.56 1.38 -2.06; N 2.63 1.37 -2.07; Ti 0.89 -1.59 -3.12; N -2.55 -1.62 -2.06; N 2.62 -1.61 -2.07; N 0.03 -3.11 -2.07"}, "other site 2": {"energy_over_the_lowest_site_eV": 0.448, "nearest_neighbours_A": "1 H at 1.77, 1 N at 2.02, 1 N at 2.14, 1 H at 2.58, 1 H at 2.69, 1 N at 2.83, 1 H at 2.99, 1 Ti at 3.03, 1 Ti at 3.31", "height_over_the_clean_slab's_outermost_atom_A": 0.62, "most_displaced_atom_of_the_slab": "H, by 2.25 Å, with its neighbours 1 Sb at 1.77 Å", "adatom's_Bader_charge_e": 1.4, "adatom's_Hirshfeld_moment_muB": 0.0, "change_in_the_work_function_eV": 0.23, "atoms_around_the_adatom_A": "Sb 0.00 0.00 0.00; H -0.75 -1.48 0.61; N -1.19 0.33 -1.59; N 1.29 -1.01 -1.38; H 1.84 -1.63 -0.78; H 1.55 2.09 -0.66; N 1.37 1.86 -1.63; H -1.21 -2.66 -0.66; Ti -0.39 -1.17 -2.76; Ti -0.36 1.85 -2.72; N -1.23 -2.66 -1.67; Ti 2.24 0.37 -2.71; H -1.19 3.32 -0.62; N -1.21 3.34 -1.63; Ti -2.92 0.35 -2.65; N 0.52 0.35 -3.93; H 3.94 0.36 -0.61; H -3.78 -1.18 -0.61"}, "other site 3": {"energy_over_the_lowest_site_eV": 0.833, "nearest_neighbours_A": "2 N at 2.13, 2 H at 2.52, 1 H at 2.60, 1 H at 2.67, 1 Ti at 3.04", "height_over_the_clean_slab's_outermost_atom_A": 0.79, "most_displaced_atom_of_the_slab": "H, by 0.83 Å", "adatom's_Bader_charge_e": 0.67, "adatom's_Hirshfeld_moment_muB": 0.0, "change_in_the_work_function_eV": 0.61, "atoms_around_the_adatom_A": "Sb 0.00 0.00 0.00; N 1.27 -0.62 -1.60; N -1.17 0.79 -1.60; H -1.96 1.18 -1.06; H 2.00 -1.10 -1.06; H 1.24 2.14 -0.82; H -1.27 -2.21 -0.81; Ti -0.44 -0.77 -2.91; N -1.30 -2.25 -1.83; N 1.32 2.28 -1.84; Ti -0.40 2.28 -2.91; Ti 2.17 0.80 -2.91; H 1.28 -3.70 -0.79; H -3.84 -0.75 -0.79; H 3.83 0.80 -0.79; H -1.22 3.72 -0.79; N 0.44 0.75 -4.10"}}, "clean_surface": {"work_function_eV": {"r²SCAN+rVV10": 2.51, "rev-vdW-DF2": 2.86, "RPBE": 2.53}, "top_layer's_d_band_centre_from_the_Fermi_level_eV": {"r²SCAN+rVV10": {"Ti": 1.07}}}, "free_atom": {"moment_muB": {"r²SCAN+rVV10": 3.0, "rev-vdW-DF2": 3.0, "RPBE": 3.0}}, "notes_on_the_results": {"doubts": ["In RPBE a saddle lies above the free atom, so the atom may leave the surface before it makes that hop.", "At the lowest site one N–H bond has gone from 1.01 to 2.81 Å, with that H 1.74 Å from the adatom. So the adsorption energy includes a partial or whole reaction with the surface, and a hop may break and remake such bonds. Routes on which the atom carries that H away weren't counted, and may be far easier."]}, "run_times": ["r²SCAN+rVV10 relaxation of a clean slab (120 atoms): 717 s on 16 vCPUs (AMD EPYC).", "search for sites and paths on the learned potential PET-MAD-S v1.6.0 (121 atoms): 151 s on 8 vCPUs (AMD EPYC).", "r²SCAN+rVV10 single points that steer the search in the DFT code, 22 runs (121 atoms): 182 to 735 s each on 16 vCPUs (AMD EPYC 9755, Intel Xeon, Intel Xeon 6975P-C, Intel Xeon Platinum 8488C).", "search for sites and paths on the learned potential PET-MAD-S v1.6.0, corrected to the DFT points so far, 4 runs (121 atoms): 386 to 2,829 s each on 8 vCPUs (AMD EPYC, Intel Xeon).", "r²SCAN+rVV10 points that settle a minimum, and its search for lower states, in the DFT code, 10 runs (121 atoms): 939 to 7,001 s each on 16 vCPUs (AMD EPYC, AMD EPYC 9755, Intel Xeon, Intel Xeon 6975P-C, Intel Xeon Platinum 8488C).", "convergence of a site or saddle in the DFT code, with no result as it ran out of memory, 2 runs: 2,374 to 8,663 s each on 16 vCPUs (AMD EPYC).", "r²SCAN+rVV10 points that settle a saddle, and its search for lower states, in the DFT code, 2 runs (121 atoms): 5,936 to 11,419 s each on 32 vCPUs (AMD EPYC, Intel Xeon).", "r²SCAN+rVV10 points that settle a saddle, and its search for lower states, in the DFT code, 2 runs (121 atoms): 1,838 to 7,554 s each on 16 vCPUs (Intel Xeon, Intel Xeon 6975P-C).", "search for sites between the caps, on the learned potential PET-MAD-S v1.6.0 (121 atoms): 88 s on 16 vCPUs (AMD EPYC).", "search for sites between the caps, on the learned potential PET-OMAD-S v1.0.0 (121 atoms): 82 s on 16 vCPUs (AMD EPYC).", "search for sites and paths on the learned potential PET-MAD-S v1.6.0, corrected to the DFT points so far, 7 runs (121 atoms): 794 to 2,666 s each on 16 vCPUs (AMD EPYC, Intel Xeon).", "r²SCAN+rVV10 single point of a clean slab, with the search for lower states, in the DFT code (120 atoms): 526 s on 16 vCPUs (AMD EPYC).", "r²SCAN+rVV10 states of a free atom in the DFT code (1 atoms): 58 s on 8 vCPUs (AMD EPYC).", "rev-vdW-DF2 relaxation of a clean slab, 2 runs (120 atoms): 29 to 290 s each on 16 vCPUs (AMD EPYC).", "rev-vdW-DF2 single point of a clean slab, with the search for lower states, in the DFT code (120 atoms): 359 s on 16 vCPUs (AMD EPYC).", "rev-vdW-DF2 states of a free atom in the DFT code (1 atoms): 109 s on 8 vCPUs (Intel Xeon).", "rev-vdW-DF2 points that settle a saddle, and its search for lower states, in the DFT code (121 atoms): 1,271 s on 16 vCPUs (Intel Xeon Platinum 8488C).", "rev-vdW-DF2 points that settle a minimum, and its search for lower states, in the DFT code, 2 runs (121 atoms): 1,244 to 1,602 s each on 16 vCPUs (AMD EPYC 9755).", "RPBE relaxation of a clean slab, 2 runs (120 atoms): 26 to 281 s each on 16 vCPUs (AMD EPYC).", "RPBE single point of a clean slab, with the search for lower states, in the DFT code (120 atoms): 257 s on 16 vCPUs (AMD EPYC).", "RPBE states of a free atom in the DFT code (1 atoms): 24 s on 8 vCPUs (Intel Xeon).", "RPBE points that settle a saddle, and its search for lower states, in the DFT code (121 atoms): 723 s on 16 vCPUs (Intel Xeon 6975P-C).", "RPBE points that settle a minimum, and its search for lower states, in the DFT code, 2 runs (121 atoms): 962 to 974 s each on 16 vCPUs (AMD EPYC 9755)."]}